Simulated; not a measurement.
{"formula": "Rb2YbI4", "space_group": "I4/mmm", "property": "spin–orbit splittings at the band edges", "method": {"name": "r²SCAN with spin–orbit coupling", "program": "dft", "known_error": "In our tests on 11 semiconductors with no atom heavier than tellurium, r²SCAN's split-off energies were typically 5% under the measured ones (in Carrier and Wei, arXiv:cond-mat/0403409), while its gaps are usually too narrow, and its spin splittings have had only one test against measurement (Sakano et al., arXiv:1205.3005)."}, "notes": ["The bands, and so the gap, were made self-consistent with spin–orbit coupling, with no atom moved.", "The crystal has an inversion, which with time reversal keeps every level twofold, so no band's spins are split.", "The remaining notes are on the crystal's structure and ground state.", "r²SCAN binds trivalent Yb too weakly, by about 0.6 eV for each Yb atom beyond its usual error, and divalent YbCl₂ by 0.4, in our tests against measurement.", "r²SCAN puts ytterbium's filled 4f states too high, so the real gap may be much wider than r²SCAN's.", "With spin–orbit coupling a gap in r²SCAN+rVV10 is usually too narrow, so it needn't be nearer the real one than the gap without."], "structure": {"cell": {"a": 6.011, "c": 18.299}, "sites": [["Rb", "4e", 0, 0, 0.3632], ["Yb", "2a", 0, 0, 0], ["I", "4c", 0, 0.5, 0], ["I", "4e", 0, 0, 0.1685]], "relaxed_in": "r²SCAN+rVV10", "starting_structure": "a calculated one from the Alexandria database"}, "values": {"r²SCAN_gap_without_the_coupling_eV": 1.02, "r²SCAN_gap_with_the_coupling_eV": 0.47, "valence_top_at": "Γ", "conduction_bottom_at": "Γ", "valence_spin_splitting_meV": 0, "valence_spin_splitting_coefficient_α_eV_Å": 0, "conduction_spin_splitting_meV": 0, "conduction_spin_splitting_coefficient_α_eV_Å": 0}, "ground_state": {"method": "r²SCAN+rVV10", "program": "dft", "energy_above_hull_meV_per_atom": 59, "magnetic_order": "none"}, "notes_on_the_results": {"notes": ["Without the coupling, neither edge is a threefold level that lies clear of the other bands, so no split-off energy is given."]}, "run_times": {"this_property": ["r²SCAN single point, 2 runs (7 atoms): 10 s (32 k-points) and 15 s (147 k-points) on 4 vCPUs (Intel Xeon).", "r²SCAN single point with band energies, 2 runs (7 atoms, 32 k-points): 10 s (bands at 3 k-points) and 17 s (bands at 39 k-points) on 4 vCPUs (Intel Xeon).", "r²SCAN+SOC single point with band energies (7 atoms, 32 k-points, with a search for the band edges over many further k-points): 13 s on 16 vCPUs (Intel Xeon).", "Together these used 6.9 vCPU-minutes."]}}